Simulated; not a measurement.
{"formula": "BaLaAlS4", "space_group": "P2_1/m", "property": "refractive index and optical absorption", "method": {"name": "r²SCAN+rVV10 by independent particles, moved to HSE06's gap, without excitons, local fields, phonons or spin–orbit coupling", "program": "dft", "known_error": "In our tests on 54 crystals with direct gaps over 1.2 eV, it missed the refractive index measured below the gap by 3% on average, while Abbe numbers were about a quarter too high, and absorption near the edge was often only half the measured."}, "notes": ["r²SCAN+rVV10 misplaces the f levels of La, so the transitions from or to them are unreliable.", "The onsets share the error of HSE06's gap. In our tests on 150 semiconductors to which it gave 1 to 4 eV, HSE06 missed the measured gap by 0.3 eV on average, and was up to about 1 eV too narrow in ionic ones.", "Coordinates of k are in the reciprocal axes of the conventional cell.", "The remaining notes are on the crystal's structure and ground state.", "The gap in r²SCAN+rVV10 is typically 20 to 30% too narrow, by our tests."], "values": {"refractive_index_at_long_wavelengths": 2.27, "electronic_permittivity": 5.17, "refractive_index_at_589_nm": 2.38, "refractive_index_at_589_nm_by_polarisation": {"along b": 2.36, "at 49° from a": 2.37, "at 31° from c": 2.4}, "birefringence_at_long_wavelengths": 0.053, "birefringence_at_589_nm": 0.048, "abbe_number": 17, "onset_of_direct_absorption_at_1_per_μm_eV": 3.51, "onset_above_band_gap_eV": 0.9, "onset_of_direct_absorption_at_10_per_μm_eV": 4.08, "direct_absorption_at_589_nm_per_μm": 0, "efficiency_of_an_ideal_solar_cell_0.5_μm_thick_by_direct_absorption_percent": 1.9}, "structure": {"cell": {"a": 6.647, "b": 6.658, "c": 8.527, "beta": 108.08}, "sites": [["Ba", "2e", 0.2322, 0.25, 0.4328], ["La", "2e", 0.2743, 0.25, 0.9473], ["Al", "2e", 0.7232, 0.25, 0.8118], ["S", "2e", 0.9183, 0.25, 0.6417], ["S", "2e", 0.918, 0.25, 0.0764], ["S", "4f", 0.5046, 0.0058, 0.2352]], "relaxed_in": "r²SCAN+rVV10", "starting_structure": "a calculated one from the Alexandria database"}, "ground_state": {"method": "r²SCAN+rVV10", "program": "dft", "energy_above_hull_meV_per_atom": 1, "magnetic_order": "none"}, "notes_on_the_results": {"notes": ["Every transition is moved up by 0.53 eV, which makes the least direct gap 2.86 eV, as in HSE06. The band gap in HSE06 is 2.61 eV, and without phonons nothing is absorbed between the two.", "The transition across r²SCAN+rVV10's least direct gap, at a point near k = (0.42, 0, −0.01), is weak: its Kane energy 2|p|²/m is 0.14 eV, as a mean over polarisations. The first transition at that point whose mean Kane energy is 1 eV or more lies 1.21 eV higher.", "Direct absorption that is under 1 per μm, but can still matter in a thick piece, begins at the least direct gap of 2.86 eV.", "Some polarisation reaches 1 per μm at 3.35 eV, and at 3.85 eV all of them do, a spread of 0.50 eV. The first polarisation lies along b and the last nearly perpendicular to the bc plane, 90° apart.", "Up to 10 eV, the mean ε₂, smoothed, has a peak of 8.7 at 6.8 eV.", "Sunlight (AM1.5G) offers 4.9 mA/cm² above the band gap of 2.61 eV, of which a film 500 nm thick on a mirror, with no reflection at its front, absorbs 0.9 by direct transitions. With only the radiative loss of a perfect absorber with that gap, a film's efficiency would be 1.9%."]}, "run_times": {"this_property": ["HSE06 single point with band energies (14 atoms, 24 k-points, bands at 3 k-points): 19 s on 16 vCPUs (AMD EPYC).", "r²SCAN+rVV10 single point with independent-particle optics, 2 runs (14 atoms, 54 k-points): 39 s (1 k-point for the optics, 59 empty bands) and 11 min (100 empty bands) on 4 vCPUs (AMD EPYC).", "Together these used 51 vCPU-minutes."]}}